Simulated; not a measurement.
{"formula": "Y2Mn2Si2C", "space_group": "C2/m", "property": "surface energy and work function", "of": {"face": "(0 0 1)", "termination": "Si, with Y at 0.16 Å beneath it as cut"}, "method": {"name": "r²SCAN on a slab", "program": "dft", "known_error": "In our r²SCAN tests on four faces of Fe and Ni, work functions were 0.25 to 1.0 eV too low, and Fe's mean surface energy matched measurement; other magnets' are untested."}, "notes": ["The slab was started in the crystal's magnetic order, and no other was tried at the face.", "The surface stress is rough: in our test on one face of a metal, it went from 0.8 to 1.9 N/m with the mesh and the thickness.", "The moments are sizes, for each element's outermost atoms, however deep those lie. Each is within a sphere whose radius is about 0.4 of its atom's shortest bond, so a change in that bond at the face changes the value by that alone.", "The cut breaks 19.0 Y–Si (3.02 Å) and 4.8 Si–Si (2.49 Å) bonds per nm², for the two new faces together.", "The slab is bare and stoichiometric. A learned potential (PET-OMat) chose its cut and starting positions, from which r²SCAN relaxed it. A reconstruction may have been missed, and no other thickness was tried.", "The remaining notes are on the crystal's structure and ground state.", "r²SCAN can give a metal moments that are too large, or that the real one lacks, and can choose the wrong order."], "structure": {"cell": {"a": 10.846, "b": 3.873, "c": 6.971, "beta": 128.1}, "sites": [["Y", "4i", 0.4329, 0, 0.7093], ["Mn", "4i", 0.2021, 0, 0.0863], ["Si", "4i", 0.1413, 0, 0.6808], ["C", "2a", 0, 0, 0]], "relaxed_in": "r²SCAN", "starting_structure": "a calculated one from the Open Quantum Materials Database", "slab": {"atoms": 14, "thickness_A": 11.0, "surface_cell": {"a": 3.87, "b": 5.76, "gamma": 109.7}}}, "values": {"surface_energy_J_per_m2": 1.31, "work_function_eV": 3.62, "tensile_surface_stress_averaged_over_directions_N_per_m": 1.9, "outer_atoms_move_out_from_slab_middle_A": {"Si": -0.01}, "moment_within_spheres_of_topmost_atoms_μB": {"Mn": 2.39}, "their_moment_within_spheres_in_the_crystal_μB": {"Mn": 2.42}}, "ground_state": {"method": "r²SCAN", "program": "dft", "energy_above_hull_meV_per_atom": 0, "magnetic_order": "antiferromagnetic"}, "run_times": {"this_property": ["The learned potential PET-OMat, first guess at the structure, which DFT may not use (7 atoms): 12 s on 4 vCPUs (Intel Xeon).", "The learned potential PET-OMat, screening and relaxations of candidate slabs, 3 runs (at most 96 atoms): from 36 s (1 face) to 2.9 min (14 faces) on 16 vCPUs (AMD EPYC), summing to 4.5 min.", "r²SCAN relaxation in a fixed cell, 5 runs (spin-polarised, cell with vacuum): from 42 s (14 atoms, 100 k-points, 7 steps) to 4.2 min (42 atoms, 30 k-points, 9 steps) on 16 vCPUs (AMD EPYC), summing to 9.5 min.", "r²SCAN single point, 10 runs (spin-polarised): from 29 s (14 atoms, 196 k-points, cell with vacuum) to 2.6 min (42 atoms, 56 k-points, cell with vacuum) on 16 vCPUs, summing to 14 min.", "Together these used 7.4 vCPU-hours.", "These runs were for 5 cuts of its faces together."]}}